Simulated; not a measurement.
{"formula": "TiPd2Au2", "space_group": "C2/m", "property": "optical response and colour of a metal", "method": {"name": "r²SCAN", "program": "dft", "known_error": "In our tests on 21 metals, its reflectance near 633 nm missed the measured one by 4 percentage points in the median, but by 19 to 28 in copper, TiN and AuAl₂, and in an earlier test by 38 in VN."}, "notes": ["The spectrum is that of independent particles, without local fields or spin–orbit coupling. The free electrons' damping isn't calculated, but taken as 0.1 eV. The transitions between bands are smeared by 0.1 eV, and their lifetimes, which would smooth peaks and dips, are left out.", "A reflectance is a flat surface's at normal incidence, and the colour is that of its mirror reflection in daylight. They and ε are means over polarisations. The film is free-standing and has that mean ε, and the sunlight is AM1.5G. The sphere is far smaller than the wavelength, and a value for a range is a mean over photon energy.", "r²SCAN puts the filled d bands of Au too high, so any transitions from them begin too low, in a true metal by some tenths of an eV.", "The lowest plasmon is taken as the first energy at which ε₁ rises through zero with an ε₂ under 2, or under 5 if that zero is sharp."], "structure": {"cell": {"a": 8.945, "b": 3.88, "c": 6.342, "beta": 133.84}, "sites": [["Ti", "2a", 0, 0, 0], ["Pd", "4i", 0.4002, 0, 0.1893], ["Au", "4i", 0.2019, 0, 0.6051]], "relaxed_in": "r²SCAN", "starting_structure": "a guess, made by putting other elements into another crystal's structure, and relaxing or resizing it with learned potentials"}, "values": {"unscreened_plasma_energy_of_free_electrons_eV": 3.93, "least_unscreened_plasma_energy_over_polarisations_eV": 3.69, "polarisation_of_plasmon_and_onset": "in the direction in which the crystal conducts best", "lowest_plasmon_eV": null, "interband_onset_eV": null, "reflectance_percent": {"450 nm": 63, "550 nm": 57, "633 nm": 56, "650 nm": 57}, "permittivity_at_633_nm": {"ε1": 6.5, "ε2": 29}, "interband_ε2": {"0.5 eV": 44, "0.75 eV": 30, "1 eV": 21, "1.25 eV": 30, "1.5 eV": 35, "2 eV": 28, "3 eV": 25, "5 eV": 5.1}, "colour_CIELAB": {"L*": 80, "a*": 1, "b*": -5, "C*": 5}, "sunlight_absorbed_by_an_opaque_piece_percent": 41, "daylight_through_a_10_nm_film_percent": 14, "width_of_hyperbolic_range_eV": 0.0, "absorption_of_a_small_sphere_in_water_um2_per_um3": {"400 to 700 nm": 8.4, "700 to 1350 nm": 3.5}, "mean_interband_ε2_from_800_to_2500_nm": 31}, "ground_state": {"method": "r²SCAN", "program": "dft", "energy_above_hull_meV_per_atom": 0, "magnetic_order": "none"}, "notes_on_the_results": {"notes": ["The free electrons' plasma energy is 3.93 eV (4.3 along b, 3.8 at 17° from c and 3.7 at 27° from a). The plasmon is given for light polarised in the direction in which the crystal conducts best. That polarisation's ε₁ first rises through zero at 0.87 eV, but with an ε₂ of 25 that is too damped to count as a plasmon. That polarisation has no plasmon up to 24 eV.", "Up to 8 eV, the mean ε₂ of the transitions between bands has local peaks of 46 at 0.6 eV and 35 at 1.6 eV. For light polarised in the direction in which the crystal conducts best, the ε₂ of the transitions between bands is already over 1 at 0.3 eV, the lowest energy that is looked at, so no onset is given.", "The absorption of a small sphere of it in water has no strong, clear peak between 0.5 and 5 eV, but rises to 98 μm² per μm³ by 5 eV. The sphere's plasmon needs ε₁ near −3.5 and a small ε₂.", "From 2.30 eV to 2.77 eV, ε₁ is negative for one polarisation and positive for another, and that is the widest of several such stretches. But to count as hyperbolic it has to be larger in size than ε₂ in both, and no such range is 0.05 eV wide. Within that stretch it comes nearest at 2.55 eV, where ε is −9.1 + 29i at 54° from c and 11 + 35i at 10° from a."]}, "run_times": {"this_property": ["r²SCAN single point with independent-particle optics (5 atoms, 768 k-points, 384-point k-mesh for the optics, 84 bands, k·p interpolation between the k-points): 82 s on 4 vCPUs (AMD EPYC)."]}}